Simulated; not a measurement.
{"material": "C2/m CuAl(11-2) on P6₃/m Ti₃Se₄(10-10)", "family": "joints between two conductors", "design": {"substrate": "Ti3Se4", "film": "CuAl", "fit": 1}, "method": "One abrupt interface between two stoichiometric slabs in vacuum, at 0 K, with the film strained to the substrate. Indices are on the axes of each space group's standard setting. Each crystal was relaxed beforehand in r²SCAN+rVV10 in VASP. The learned potential PET-MAD ranked its faces and endings, and with D3 chose the arrangement, and but for magnetic metals and some other magnets set the film's thinning and inner displacements and each slab's far face, which DFT holds as they are. r²SCAN+rVV10 in our DFT code (PAW, 480 eV, dipole correction) relaxed up to 6 Å on each side of the interface, and the same atoms of each slab alone, for up to three pairs of endings. The values are those of the pair with the highest work of separation less the cost of its two cuts, which is the potential's less what the bare slabs gain in DFT. That pair's bare substrate is then looked up in a table, made once beforehand, of the slabs that this library's calculations relaxed for the same cut of that face. The lowest in the same cell and on the same k-mesh is taken, unless one on another mesh, or in a smaller cell that tiles this one, is clearly lower. Any with more paired anions is passed over. The table's slab is run as it stands, in this cell and on this k-mesh, and here it's 0.23 J/m² lower than the search's own. So the work of separation, the substrate's bare levels and the contact potential are that slab's. That pair's bare film is then compared, by its shape, with a table, made once beforehand, of the substrates that this library's calculations relaxed for the same cut of its face. Here the most like of them lies clearly above the lowest in a cell that tiles this one, of those with no more paired anions. So the film is also started from that lowest slab, strained to fit, and relaxed and run in the same way as the search's. It ends 0.15 J/m² lower, so the work of separation, the film's bare levels and the contact potential are that film's.", "check_against_measurements": {"summary": "The works were compared with published values for 30 pairs. The 6 pairs of solid elements, whose values rest on estimated surface energies, were 0.27 J/m² off (root mean square), but the 24 of a metal on a carbide, nitride or boride, mostly measured as liquid drops and then raised by 28% (the median by which the solid metals' calculated surface energies exceed their liquids' measured surface tensions), were 1.3 J/m² too high on average, and their differences hardly beat predicting none (1.15 against 1.26 J/m²). The work functions of 41 faces, nearly all of elements, were 0.31 eV off, and 0.11 eV too low on average. Works between other compounds, and the distance, are unchecked. About a fifth of the library was added after this comparison: most of its magnets, ordered alloys and semimetals, every crystal of over 24 atoms, and those with Pr, Nd or a noble gas.", "properties": {"work of separation": {"bar": "missed, with an error in a change of 1.18 J/m², against a bar of 0.45 and 1.44 for predicting no change", "least_change_taken_as_resolved": "1.45 J/m²"}, "contact potential": {"bar": "missed, with an error in a change of 0.41 eV, against a bar of 0.30 and 0.82 for predicting no change", "least_change_taken_as_resolved": "0.45 eV"}}}, "warnings": ["Nothing tests how far the two crystals would react in time, or whether this interface could be grown. Other faces, endings or oxygen contents can give very different values."], "caution": "Some of these results are doubtful; see the notes after them.", "substrate": {"formula": "Ti3Se4", "space_group": "P6_3/m", "lattice_lengths_A": [9.857, 9.857, 3.568], "face": "(10-10)", "cells_in_the_ending": 1, "outer_planes_before_relaxing": "Ti, Se at 0.7 Å, Se at 1.5 Å, Ti at 2.2 Å", "on_the_relaxed_bare_face": "each element's outermost atom lies at a depth of 0.0 Å for Se and 1.1 Å for Ti", "bare_work_function_eV": 4.82}, "film": {"formula": "CuAl", "space_group": "C2/m", "lattice_lengths_A": [11.932, 4.062, 6.834], "face": "(11-2)", "cells_in_the_ending": 1, "outer_planes_before_relaxing": "Cu, Cu at 0.6 Å, CuAl at 1.1 Å, CuAl₂ at 1.7 Å", "on_the_relaxed_bare_face": "each element's outermost atom lies at a depth of 0.0 Å for Cu and 0.3 Å for Al", "note": "The lattice lengths are the unstrained crystal's, and the bare levels the strained film's.", "bare_work_function_eV": 4.39}, "fit": "2 cells of CuAl(11-2) on 3 of Ti₃Se₄(10-10), with [111] along [1-213], in 105.5 Å² and 184 atoms; the film is strained by +1.8% and −3.7% in the plane and +1.0% along its normal", "values": {"work_of_separation_J_per_m2": 1.25, "shortest_distance_across_A": 2.41, "contact_potential_eV": -0.44}, "standard_errors": {"work_of_separation_J_per_m2": 0.02, "shortest_distance_across_A": 0.02, "contact_potential_eV": 0.02}, "definitions": {"work_of_separation_J_per_m2": "The energy to part the interface into two relaxed slabs, with the film still strained.", "shortest_distance_across_A": "The shortest distance between an atom of the substrate and one of the film.", "contact_potential_eV": "The film's work function less the substrate's, on the bare faces that join.", "standard_errors": "Rough allowances for tied endings or joined cells, a field in a slab, charge in r²SCAN's bands or a semimetal's gap on the k-mesh. They aren't statistical, and leave out the method's own error."}, "search": ["the learned potential PET-MAD, with D3's dispersion, relaxed 126 placings of 9 pairs of endings, and has a work of separation of 1.75 J/m² for this one, against its own bare slabs", "Ti₃Se₄ ends, before relaxing and in one cell of its face, in Ti, Se at 0.7 Å, Se at 1.5 Å, Ti at 2.2 Å", "CuAl ends, before relaxing and in one cell of its face, in Cu, Cu at 0.6 Å, CuAl at 1.1 Å, CuAl₂ at 1.7 Å"], "other_endings": ["with CuAl ending in Cu, CuAl at 0.6 Å, CuAl₂ at 1.1 Å, CuAl at 1.5 Å, the search's own cells rank 0.01 J/m² behind in the same DFT, and that pair was taken no further", "with CuAl ending in CuAl, CuAl₂ at 0.6 Å, CuAl at 0.9 Å, CuAl at 1.4 Å, the search's own cells rank 0.04 J/m² behind in the same DFT, and that pair was taken no further", "another pair of endings ties with the first, in this ranking or in the potential's alone, so its values could have come first"], "bonding": "shortest distance across 2.41 Å (Cu–Se, the film's atom first); contacts within 1.17 times their covalent radii and 0.7 Å of both atoms' shortest: Cu–Se 3.8 per nm² at 2.41–2.85 Å, Cu–Ti 9.5 per nm² at 2.45–3.13 Å, Al–Se 0.9 per nm² at 2.50 Å, Al–Ti 4.7 per nm² at 2.71–3.04 Å", "structure": {"cell_A": [[3.568, 9.857, 0.0], [-10.704, 0.0, 0.0], [0.0, 0.0, 43.2]], "symbols": "Se Se Se Ti Ti Ti Ti Se Se Se Ti Se Se Ti Se Se Se Ti Ti Ti Ti Se Se Se Ti Se Se Ti Se Se Se Ti Ti Ti Ti Se Se Se Ti Se Se Ti Se Se Se Ti Ti Ti Ti Se Se Se Ti Se Se Ti Se Se Se Ti Ti Ti Ti Se Se Se Ti Se Se Ti Se Se Se Ti Ti Ti Ti Se Se Se Ti Se Se Ti Al Al Cu Al Cu Al Al Cu Cu Cu Al Al Cu Al Cu Al Al Cu Cu Cu Al Al Cu Al Cu Al Al Cu Cu Cu Al Al Cu Al Cu Al Al Cu Cu Cu Al Al Cu Al Cu Al Al Cu Cu Cu Al Al Cu Al Cu Al Al Cu Cu Cu Al Al Cu Al Cu Al Al Cu Cu Cu Al Al Cu Al Cu Al Al Cu Cu Cu Al Al Cu Al Cu Al Al Cu Cu Cu Al Al Cu Al Cu Al Al Cu Cu Cu", "substrate_atoms": 84, "positions_from_the_learned_potential_A": [[-6.24, 1.86, 7.5], [-4.46, 4.93, 7.54], [-4.46, 8.45, 7.9], [-6.25, 6.66, 8.27], [-4.46, 1.0, 9.05], [-6.25, 3.8, 9.13], [-4.46, 7.87, 10.42], [-6.25, 6.03, 10.64], [-6.25, 9.78, 10.59], [-4.46, 2.92, 10.74], [-4.46, 0.76, 12.3], [-4.46, 8.15, 13.0], [-6.24, 1.71, 13.83], [-6.24, 9.1, 14.54], [-6.24, 6.9, 15.99], [-4.46, 0.0, 16.26], [-4.46, 3.68, 16.41], [-6.24, 1.87, 16.47], [-4.47, 6.05, 17.58], [-6.24, 8.71, 17.78], [-4.45, 3.01, 18.85], [-6.25, 1.22, 18.96], [-6.25, 4.89, 19.1], [-4.46, 7.88, 19.37], [-4.46, 5.68, 20.81], [-4.4, 3.19, 21.51], [-6.18, 6.91, 22.2], [-6.23, 4.4, 22.75], [-2.68, 1.86, 7.5], [-0.89, 4.93, 7.54], [-0.89, 8.45, 7.9], [-2.68, 6.66, 8.27], [-0.89, 1.0, 9.05], [-2.68, 3.8, 9.13], [-0.89, 7.87, 10.42], [-2.68, 6.03, 10.64], [-2.68, 9.78, 10.59], [-0.89, 2.92, 10.74], [-0.89, 0.76, 12.3], [-0.89, 8.15, 13.0], [-2.68, 1.71, 13.83], [-2.68, 9.1, 14.54], [-2.68, 6.9, 15.99], [-0.89, 0.0, 16.26], [-0.89, 3.68, 16.41], [-2.68, 1.87, 16.47], [-0.89, 6.06, 17.58], [-2.68, 8.71, 17.78], [-0.9, 3.01, 18.87], [-2.68, 1.21, 18.95], [-2.68, 4.91, 19.08], [-0.89, 7.88, 19.36], [-0.87, 5.67, 20.77], [-0.98, 3.22, 21.51], [-2.6, 6.75, 22.25], [-2.63, 4.35, 23.11], [-9.81, 1.86, 7.5], [-8.03, 4.93, 7.54], [2.67, 8.45, 7.9], [0.89, 6.66, 8.27], [-8.03, 1.0, 9.05], [0.89, 3.8, 9.13], [2.68, 7.87, 10.42], [0.89, 6.03, 10.64], [0.89, 9.78, 10.59], [-8.03, 2.92, 10.74], [-8.03, 0.76, 12.3], [2.68, 8.15, 13.0], [-9.81, 1.71, 13.83], [0.89, 9.1, 14.54], [0.89, 6.9, 15.99], [-8.03, 0.0, 16.26], [-8.03, 3.68, 16.41], [-9.81, 1.87, 16.47], [-8.02, 6.06, 17.58], [0.9, 8.71, 17.78], [-8.04, 3.01, 18.88], [-9.82, 1.22, 18.96], [0.9, 4.9, 19.07], [2.68, 7.88, 19.36], [-8.04, 5.7, 20.82], [-8.15, 3.24, 21.61], [0.85, 6.85, 22.2], [0.69, 4.4, 22.92], [-4.82, 2.58, 35.49], [-4.62, 9.79, 35.27], [-5.08, 0.13, 35.58], [-2.67, 1.14, 35.7], [-4.15, 7.37, 35.19], [-1.62, 7.49, 35.19], [-3.89, 4.98, 34.87], [0.48, 8.88, 34.68], [-6.67, 1.55, 34.2], [-2.91, 9.05, 33.64], [-6.02, 8.0, 33.75], [-4.47, 0.65, 33.23], [-5.53, 5.68, 33.08], [-3.28, 6.87, 32.88], [-0.89, 7.9, 32.69], [-5.48, 3.17, 32.64], [-8.05, 0.44, 32.27], [-7.0, 9.56, 32.15], [-3.44, 2.2, 31.59], [0.14, 9.67, 31.1], [-2.42, 8.85, 31.05], [-4.93, 6.18, 30.68], [-2.4, 6.32, 30.54], [-0.06, 7.45, 30.38], [-4.86, 3.65, 30.22], [-5.9, 8.72, 30.07], [-4.83, 1.15, 29.68], [-7.38, 0.31, 29.65], [-3.82, 7.77, 29.12], [-3.8, 5.36, 28.59], [0.73, 9.48, 28.52], [-1.76, 6.84, 28.12], [-6.34, 2.04, 28.04], [-4.1, 3.23, 27.66], [-5.28, 9.16, 27.68], [-2.71, 9.37, 27.51], [-5.23, 6.71, 27.22], [-4.2, 0.95, 27.06], [-0.64, 8.43, 26.47], [-7.85, 1.03, 26.12], [-3.1, 5.3, 26.0], [-5.93, 2.37, 25.52], [-6.73, 7.64, 25.57], [-4.45, 8.74, 25.23], [-5.71, 0.01, 25.05], [-3.19, 0.18, 24.78], [-2.2, 7.45, 24.62], [-4.72, 6.48, 24.53], [2.54, 9.03, 24.19], [-4.51, 1.9, 23.59], [2.31, 7.51, 35.49], [-1.05, 4.86, 35.27], [-8.64, 5.05, 35.58], [-6.23, 6.07, 35.7], [-0.58, 2.44, 35.19], [-8.75, 2.56, 35.19], [-0.32, 0.05, 34.87], [-6.66, 3.95, 34.68], [0.46, 6.48, 34.2], [0.66, 4.12, 33.64], [-2.46, 3.08, 33.75], [-8.04, 5.58, 33.23], [-1.97, 0.76, 33.08], [0.29, 1.94, 32.88], [-8.02, 2.98, 32.69], [1.66, 8.1, 32.64], [-0.91, 5.37, 32.27], [-3.43, 4.63, 32.15], [-7.01, 7.13, 31.59], [-6.99, 4.74, 31.1], [1.15, 3.92, 31.05], [-1.36, 1.25, 30.68], [-9.54, 1.39, 30.54], [-7.2, 2.52, 30.38], [2.28, 8.58, 30.22], [-2.33, 3.79, 30.07], [-8.4, 6.08, 29.68], [-0.25, 5.24, 29.65], [-0.28, 2.84, 29.15], [-0.28, 0.45, 28.59], [-6.38, 4.54, 28.56], [-8.94, 1.85, 28.17], [0.75, 7.01, 28.02], [-7.64, 8.13, 27.83], [-1.69, 4.26, 27.67], [0.79, 4.42, 27.57], [-1.64, 1.79, 27.16], [-7.86, 5.88, 27.26], [-7.83, 3.45, 26.76], [-0.67, 6.04, 26.02], [-10.33, 0.27, 25.96], [1.4, 7.41, 25.57], [-3.05, 2.68, 25.46], [-0.85, 3.87, 25.18], [1.52, 4.92, 25.29], [-6.72, 5.1, 25.33], [-9.24, 2.48, 24.79], [-1.04, 1.6, 24.5], [-4.68, 4.13, 24.64], [-8.02, 6.41, 23.69]], "relaxed_positions_A": [[-6.24, 1.86, 7.5], [-4.46, 4.93, 7.54], [-4.46, 8.45, 7.9], [-6.25, 6.66, 8.27], [-4.46, 1.0, 9.05], [-6.25, 3.8, 9.13], [-4.46, 7.87, 10.42], [-6.25, 6.03, 10.64], [-6.25, 9.78, 10.59], [-4.46, 2.92, 10.74], [-4.46, 0.76, 12.3], [-4.46, 8.15, 13.0], [-6.24, 1.71, 13.83], [-6.24, 9.1, 14.54], [-6.24, 6.9, 15.99], [-4.46, 0.0, 16.26], [-4.46, 3.68, 16.41], [-6.24, 1.87, 16.47], [-4.46, 6.05, 17.58], [-6.24, 8.74, 17.78], [-4.45, 3.05, 18.88], [-6.25, 1.26, 18.97], [-6.26, 4.92, 19.11], [-4.46, 7.89, 19.36], [-4.5, 5.7, 20.82], [-4.39, 3.22, 21.55], [-6.2, 6.93, 22.21], [-6.22, 4.41, 22.81], [-2.68, 1.86, 7.5], [-0.89, 4.93, 7.54], [-0.89, 8.45, 7.9], [-2.68, 6.66, 8.27], [-0.89, 1.0, 9.05], [-2.68, 3.8, 9.13], [-0.89, 7.87, 10.42], [-2.68, 6.03, 10.64], [-2.68, 9.78, 10.59], [-0.89, 2.92, 10.74], [-0.89, 0.76, 12.3], [-0.89, 8.15, 13.0], [-2.68, 1.71, 13.83], [-2.68, 9.1, 14.54], [-2.68, 6.9, 15.99], [-0.89, 0.0, 16.26], [-0.89, 3.68, 16.41], [-2.68, 1.87, 16.47], [-0.9, 6.05, 17.58], [-2.68, 8.74, 17.77], [-0.91, 3.06, 18.9], [-2.67, 1.24, 18.95], [-2.69, 4.94, 19.1], [-0.89, 7.9, 19.35], [-0.86, 5.69, 20.76], [-0.97, 3.27, 21.55], [-2.62, 6.74, 22.27], [-2.66, 4.35, 23.19], [-9.81, 1.86, 7.5], [-8.03, 4.93, 7.54], [2.67, 8.45, 7.9], [0.89, 6.66, 8.27], [-8.03, 1.0, 9.05], [0.89, 3.8, 9.13], [2.68, 7.87, 10.42], [0.89, 6.03, 10.64], [0.89, 9.78, 10.59], [-8.03, 2.92, 10.74], [-8.03, 0.76, 12.3], [2.68, 8.15, 13.0], [-9.81, 1.71, 13.83], [0.89, 9.1, 14.54], [0.89, 6.9, 15.99], [-8.03, 0.0, 16.26], [-8.03, 3.68, 16.41], [-9.81, 1.87, 16.47], [-8.02, 6.05, 17.56], [0.9, 8.74, 17.77], [-8.04, 3.05, 18.9], [-9.83, 1.25, 18.97], [0.91, 4.92, 19.08], [2.68, 7.88, 19.35], [-8.06, 5.7, 20.86], [-8.12, 3.24, 21.66], [0.82, 6.85, 22.24], [0.71, 4.4, 23.0], [-4.78, 2.56, 35.59], [-4.57, 9.77, 35.37], [-5.03, 0.1, 35.69], [-2.62, 1.12, 35.8], [-4.11, 7.35, 35.29], [-1.57, 7.46, 35.29], [-3.84, 4.96, 34.97], [0.52, 8.85, 34.78], [-6.63, 1.53, 34.31], [-2.87, 9.03, 33.74], [-5.98, 7.98, 33.85], [-4.43, 0.63, 33.33], [-5.49, 5.66, 33.19], [-3.24, 6.85, 32.98], [-0.84, 7.88, 32.79], [-5.43, 3.15, 32.74], [-8.01, 0.42, 32.37], [-6.95, 9.53, 32.25], [-3.4, 2.18, 31.69], [0.18, 9.65, 31.2], [-2.37, 8.82, 31.16], [-4.89, 6.16, 30.79], [-2.36, 6.3, 30.64], [-0.02, 7.43, 30.48], [-4.82, 3.63, 30.32], [-5.86, 8.7, 30.17], [-4.79, 1.13, 29.78], [-7.34, 0.29, 29.76], [-3.77, 7.76, 29.19], [-3.79, 5.35, 28.65], [0.77, 9.47, 28.6], [-1.72, 6.81, 28.2], [-6.33, 2.03, 28.12], [-4.07, 3.2, 27.73], [-5.24, 9.15, 27.77], [-2.71, 9.37, 27.54], [-5.23, 6.7, 27.27], [-4.18, 0.92, 27.14], [-0.63, 8.41, 26.52], [-7.84, 1.03, 26.17], [-3.08, 5.27, 26.06], [-5.88, 2.33, 25.62], [-6.74, 7.62, 25.6], [-4.48, 8.75, 25.22], [-5.71, -0.02, 25.07], [-3.21, 0.15, 24.79], [-2.19, 7.42, 24.64], [-4.72, 6.47, 24.6], [2.53, 9.01, 24.25], [-4.54, 1.9, 23.61], [2.35, 7.49, 35.59], [-1.01, 4.84, 35.37], [-8.6, 5.03, 35.69], [-6.19, 6.05, 35.8], [-0.54, 2.42, 35.29], [-8.71, 2.54, 35.29], [-0.28, 0.03, 34.97], [-6.61, 3.93, 34.78], [0.51, 6.46, 34.31], [0.7, 4.1, 33.74], [-2.41, 3.05, 33.85], [-8.0, 5.56, 33.33], [-1.92, 0.73, 33.19], [0.33, 1.92, 32.98], [-7.98, 2.95, 32.79], [1.7, 8.08, 32.74], [-0.87, 5.35, 32.37], [-3.39, 4.6, 32.25], [-6.96, 7.11, 31.69], [-6.95, 4.72, 31.2], [1.19, 3.9, 31.16], [-1.32, 1.23, 30.79], [-9.5, 1.37, 30.64], [-7.16, 2.5, 30.48], [2.32, 8.55, 30.32], [-2.29, 3.77, 30.17], [-8.36, 6.06, 29.78], [-0.21, 5.22, 29.76], [-0.24, 2.82, 29.22], [-0.26, 0.43, 28.67], [-6.35, 4.53, 28.66], [-8.91, 1.81, 28.25], [0.77, 7.01, 28.09], [-7.61, 8.11, 27.9], [-1.66, 4.24, 27.77], [0.81, 4.42, 27.64], [-1.62, 1.78, 27.2], [-7.83, 5.85, 27.35], [-7.82, 3.42, 26.81], [-0.66, 6.03, 26.06], [-10.31, 0.24, 26.03], [1.43, 7.38, 25.65], [-3.07, 2.66, 25.49], [-0.84, 3.83, 25.25], [1.51, 4.88, 25.34], [-6.75, 5.1, 25.37], [-9.24, 2.42, 24.79], [-1.06, 1.55, 24.61], [-4.71, 4.13, 24.71], [-8.03, 6.38, 23.71]], "largest_force_eV_per_A": 0.034}, "notes_on_the_results": {"warnings": ["Alone, the slab of Ti₃Se₄ has rearranged, moving an atom of Ti by 1.8 Å. Its bare levels are that slab's, and the work is measured against it.", "Alone, the slab of CuAl has rearranged, moving an atom of Cu by 2.6 Å. Its bare levels are that slab's, and the work is measured against it.", "The joined cell is the search's own, and wasn't started again from the lower bare slabs, so it may not be the lowest. A lower one would have a higher work, and could have another line-up and dipole.", "The comparison with measurements had each search's own bare slabs and joined cell, so it doesn't test a work that is found this way."]}, "run_times": ["structure search with the learned potential PET-MAD and D3 (184 atoms): 750 s on 16 vCPUs (AMD EPYC).", "r²SCAN+rVV10 relaxation of a slab in our DFT code, 7 runs (84 to 184 atoms): 99 to 553 s each on 16 vCPUs (AMD EPYC).", "r²SCAN+rVV10 single point of a slab in our DFT code, 3 runs (184 atoms): 361 to 420 s each on 60 vCPUs (Intel Xeon).", "r²SCAN+rVV10 single point of a slab in our DFT code, 4 runs (84 to 100 atoms): 162 to 194 s each on 16 vCPUs (AMD EPYC).", "r²SCAN+rVV10 single point of the table's slab in our DFT code (84 atoms): 108 s on 16 vCPUs (AMD EPYC).", "r²SCAN+rVV10 relaxation of the film that starts from the table's slab in our DFT code (100 atoms): 218 s on 16 vCPUs (Intel Xeon).", "r²SCAN+rVV10 single point of the film that starts from the table's slab in our DFT code (100 atoms): 208 s on 16 vCPUs (Intel Xeon)."]}